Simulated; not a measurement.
{"formula": "La2Si2O7", "space_group": "P2_1/c", "property": "spin–orbit splittings at the band edges", "method": {"name": "r²SCAN with spin–orbit coupling", "program": "dft", "known_error": "In our tests on 11 semiconductors with no atom heavier than tellurium, r²SCAN's split-off energies were typically 5% under the measured ones (in Carrier and Wei, arXiv:cond-mat/0403409), while its gaps are usually too narrow, and its spin splittings have had only one test against measurement (Sakano et al., arXiv:1205.3005)."}, "notes": ["The bands, and so the gap, were made self-consistent with spin–orbit coupling, with no atom moved.", "The crystal has an inversion, which with time reversal keeps every level twofold, so no band's spins are split.", "The remaining notes are on the crystal's structure and ground state.", "The gap in r²SCAN is typically 20 to 30% too narrow, by our tests."], "caution": "The crystal's structure or ground state is in some doubt; see the notes after the results.", "structure": {"cell": {"a": 5.444, "b": 8.795, "c": 14.23, "beta": 112.08}, "sites": [["La", "4e", 0.0202, 0.1889, 0.2673], ["La", "4e", 0.346, 0.1097, 0.5891], ["Si", "4e", 0.2944, 0.743, 0.028], ["Si", "4e", 0.4114, 0.5095, 0.6796], ["O", "4e", 0.0754, 0.6529, 0.0599], ["O", "4e", 0.2276, 0.7339, 0.9077], ["O", "4e", 0.2462, 0.5856, 0.7417], ["O", "4e", 0.2738, 0.0351, 0.7538], ["O", "4e", 0.3346, 0.1683, 0.1735], ["O", "4e", 0.3314, 0.5821, 0.5669], ["O", "4e", 0.4294, 0.1445, 0.4209]], "relaxed_in": "r²SCAN", "starting_structure": "a calculated one from the Materials Project"}, "values": {"r²SCAN_gap_without_the_coupling_eV": 5.54, "r²SCAN_gap_with_the_coupling_eV": 5.53, "valence_top_at": "Γ", "conduction_bottom_at": "Γ", "valence_spin_splitting_meV": 0, "valence_spin_splitting_coefficient_α_eV_Å": 0, "conduction_spin_splitting_meV": 0, "conduction_spin_splitting_coefficient_α_eV_Å": 0}, "ground_state": {"method": "r²SCAN", "program": "dft", "energy_above_hull_meV_per_atom": 5, "magnetic_order": "none"}, "notes_on_the_results": {"notes": ["Without the coupling, neither edge is a threefold level that lies clear of the other bands, so no split-off energy is given.", "The remaining notes are on the crystal's structure and ground state.", "The crystal lies 5 meV per atom above another structure of this formula, in space group P4_1."]}, "run_times": {"this_property": ["r²SCAN+SOC single point with band energies (44 atoms, 20 k-points, with a search for the band edges over many further k-points): 70 min on 16 vCPUs (AMD EPYC)."]}}